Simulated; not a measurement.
{"formula": "Fe2TiSn", "space_group": "Fm-3m", "property": "relaxed structure and formation energy", "method": {"name": "r²SCAN", "program": "dft", "known_error": "On magnetic metals in our tests, it missed measured formation enthalpies by 0.08 eV per atom and volumes by 2% on average. Its competing phases and elements may have used one too. Put on one zero, their energies agreed within 0.13 meV per atom in nine of ten, but about one magnetic run in fifty ended in another state."}, "notes": ["A learned potential took the relaxation's first steps, and DFT finished it. No distortion of lower symmetry was looked for, except any that an order of spins or orbitals brings, so the crystal may be unstable against one.", "The values with spin–orbit coupling rest on a further run, with no atom moved and the spins started along c. All the others leave it out.", "The hull is built from a list of measured and predicted phases of these elements, in the same method. Most of those were relaxed by a learned potential and then loosely by DFT, which in a few left the potential's cell as it was.", "In our tests the cohesive energies of 22 transition metals missed by 0.4 eV per atom on average, and a compound carries its elements' errors in proportion.", "The states at the Fermi level are averaged over about 0.1 eV.", "Our list of phases has no other structure of this formula, so none was compared.", "r²SCAN puts the magnetic metals Cr, Fe and Co too low in energy beside many of their compounds, so one that has been made can seem unstable, most of all where that element is among its competing phases. In our tests, the formation energies of CoSb, Co₂P, Zr₂Co, HfCo₂, FeGe, FeSi and Cr₃Si lay about 0.1 to 0.2 eV per atom above measured ones, but those of Pt's alloys with Cr or Fe (CrPt₃, FePt, FePt₃ and Fe₃Pt) lay about as far below. r²SCAN puts grey tin, the reference for Sn, about 0.1 eV per atom too far below white tin, the metal (against the real difference in Mehl et al., arXiv:2010.07168). So a metal's formation energy can be about 0.1 eV too high for each Sn atom, as our fit to measured intermetallics also finds, with a wide scatter. That changes its energy above the hull only where elemental Sn is a competing phase.", "r²SCAN can give a metal moments that are too large, or that the real one lacks, and can choose the wrong order."], "caution": "Some of these results are doubtful; see the notes after them.", "structure": {"cell": {"a": 6.133}, "sites": [["Fe", "8c", 0.25, 0.25, 0.25], ["Ti", "4a", 0, 0, 0], ["Sn", "4b", 0.5, 0.5, 0.5]], "relaxed_in": "r²SCAN", "before_relaxation": {"source": "a measured one from the Crystallography Open Database", "space_group": "Fm-3m", "cell": {"a": 6.068}, "sites": [["Fe", "8c", 0.25, 0.25, 0.25], ["Ti", "4a", 0, 0, 0], ["Sn", "4b", 0.5, 0.5, 0.5]]}}, "values": {"formation_energy_eV_per_atom": -0.115, "energy_above_hull_meV_per_atom": 69, "cohesive_energy_eV_per_atom": 4.43, "band_gap_eV": 0.0, "states_at_fermi_level_per_eV_per_atom": 0.55, "unenhanced_sommerfeld_coefficient_mJ_per_K2_per_mol_of_atoms": 1.3, "density_g_per_cm3": 8.01, "volume_Å3_per_atom": 14.42, "magnetic_order": "antiferromagnetic", "kind_of_order_is_decided_in_this_method": true, "net_moment_μB_per_formula_unit": 0.0, "formation_energy_with_spin_orbit_eV_per_atom": -0.115, "band_gap_with_spin_orbit_eV": 0.0, "states_at_fermi_level_with_spin_orbit_per_eV_per_atom": 0.55, "dimensions_of_bonding": 3, "is_polar": false, "nearest_neighbours_Å": {"Fe–Sn": 2.66, "Fe–Ti": 2.66}, "neighbours": {"Fe": "4 Sn at 2.66 Å, 4 Ti at 2.66 Å and 6 Fe at 3.07 Å", "Ti": "8 Fe at 2.66 Å and 6 Sn at 3.07 Å", "Sn": "8 Fe at 2.66 Å and 6 Ti at 3.07 Å"}, "lowest_mixture_of_other_formulas": [{"formula": "Fe", "share_of_atoms": 0.5}, {"formula": "Ti6Sn5", "space_group": "P6_3/mmc", "share_of_atoms": 0.344, "formation_energy_eV_per_atom": -0.397, "structure_is_from": "the Materials Project"}, {"formula": "Ti2Sn3", "space_group": "Cmce", "share_of_atoms": 0.156, "formation_energy_eV_per_atom": -0.303, "structure_is_from": "the Materials Project"}], "energy_above_that_mixture_meV_per_atom": 69}, "measured": ["Measured at an unlisted temperature: a = 6.068 Å (Fujita et al., Journal of Physics and Chemistry of Solids 33, 1443, 1972; COD 1523643). The relaxed volume is 3.2% larger.", "Measured: volume 14.01 Å³/atom (diffraction)."], "notes_on_the_results": {"notes": ["The formation energy is relative to ferromagnetic bcc Fe, ω-Ti (lower in r²SCAN than its usual form) and grey Sn.", "The relaxed crystal is itself among the listed phases, one from the Materials Project, and the Materials Project or the COD lists a sample in its space group.", "In its magnetic order, a distortion strains the crystal by up to 1.1%, which is averaged out in the structure that is given."]}, "run_times": {"relaxation_and_ground_state": ["r²SCAN single point, 2 runs (spin-polarised): 5 s (4 atoms, 6×6×6 k-mesh) and 53 s (8 atoms, 512 k-points, light settings) on 4 vCPUs (AMD EPYC).", "r²SCAN relaxation, 5 runs: from 5 s (4 atoms, 9×9×9 k-mesh, 6 steps) to 22 s (8 atoms, 392 k-points, spin-polarised, 6 steps) on 4 vCPUs, summing to 68 s.", "r²SCAN single point, 11 runs: from 3 s (4 atoms, 9×9×9 k-mesh, spin-polarised, light settings) to 45 s (8 atoms, 768 k-points, spin-polarised) on 4 vCPUs, summing to 2.0 min.", "r²SCAN single point with band energies (8 atoms, 768 k-points, bands at 186 k-points, spin-polarised): 74 s on 4 vCPUs (AMD EPYC 7R43).", "r²SCAN single point with density of states (8 atoms, 245 k-points, 1,960-point k-mesh for the density of states, spin-polarised): 11 s on 4 vCPUs (AMD EPYC 9R45).", "r²SCAN+SOC single point with density of states (8 atoms, 245 k-points, 1,960-point k-mesh for the density of states): 7.6 min on 4 vCPUs (Intel Xeon Platinum 8488C).", "Together these used 53 vCPU-minutes."]}}